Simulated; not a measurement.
{"formula": "Pa2Se4Br", "space_group": "Ima2", "property": "plasma frequency and Fermi velocity", "method": {"name": "r²SCAN+rVV10", "program": "The DFT code and BoltzTraP2 26.3.1", "known_error": "In our tests on 28 metals, its plasma frequencies missed the measured ones by 13% in the median and were mostly too high, most of all in the magnets Fe and FeSn, at 1.7 and 2.6 times the measured."}, "notes": ["BoltzTraP2 interpolated the bands from 258 irreducible k-points. The sums over the Fermi surface are at 300 K, without spin–orbit coupling. The plasma frequency is Drude's, unscreened. All electrons are taken to have one mean free path λ, which isn't calculated. Correlations that make electrons heavier are left out.", "In reality an actinide's 5f bands are much changed by spin–orbit coupling and by correlation, which are left out, so these figures are only a rough guide wherever those bands reach the Fermi level.", "These are the figures of the magnetic order that is given, and can change much with that order.", "The remaining notes are on the crystal's structure and ground state.", "Few compounds of Pa have been made, so a missing competing phase is likelier than usual.", "A partly filled 5f shell has several states in r²SCAN, and a calculation can end in one that is up to 0.1 eV per atom above the lowest, with another gap and another ranking of the magnetic orders.", "r²SCAN puts the filled 5f levels of protactinium too high and the empty ones too low, which can close a gap, and then makes its magnetic order unreliable.", "r²SCAN+rVV10 can give a metal moments that are too large, or that the real one lacks, and can choose the wrong order."], "caution": "Some of these results are doubtful; see the notes after them.", "values": {"plasma_frequency_eV": 0.31, "rms_fermi_velocity_1e5_m_per_s": 0.75, "resistivity_times_mean_free_path_1e-16_ohm_m2": 427, "lowest_plasma_frequency_eV": 0.2, "highest_plasma_frequency_eV": 0.42, "resistivity_times_mean_free_path_along_best_axis_1e-16_ohm_m2": 296, "resistivity_times_mean_free_path_along_worst_axis_1e-16_ohm_m2": 830, "spin_polarisation_of_current_percent": 100}, "structure": {"cell": {"a": 7.878, "b": 14.106, "c": 7.167}, "sites": [["Pa", "4a", 0, 0, 0], ["Pa", "4b", 0.25, 0.1964, 0.4119], ["Se", "4b", 0.25, 0.0024, 0.292], ["Se", "4b", 0.25, 0.1095, 0.7708], ["Se", "8c", 0.0084, 0.2009, 0.1311], ["Br", "4b", 0.25, 0.6131, 0.2915]], "relaxed_in": "r²SCAN+rVV10", "starting_structure": "a calculated one from the Alexandria database"}, "ground_state": {"method": "r²SCAN+rVV10", "program": "dft", "energy_above_hull_meV_per_atom": 35, "magnetic_order": "ferromagnetic", "kind_of_order_is_decided_in_this_method": false}, "notes_on_the_results": {"notes": ["The plasma frequency is 0.42 eV along a, 0.27 along c and 0.20 along b, with a root mean square of 0.31.", "The resistivity times λ is 296 × 10⁻¹⁶ Ω m² along a, 409 along c and 830 along b, with a harmonic mean of 427.", "The mean plasma frequency is 0.31 eV for the majority spin and 0.00 eV for the minority spin, which add in squares. In these sums the two spins have 0.19 and 0.00 states per eV and atom. With one relaxation time, the current's spin polarisation is 100%, in favour of the majority spin.", "In this method it has few carriers, whose number rests on a slight overlap of the bands, so these figures are only rough.", "The remaining notes are on the crystal's structure and ground state.", "The ground state's moments on protactinium are the spins alone, without the orbital moments that spin–orbit coupling brings. The real moments on protactinium, and their order, may be quite different, or they may vanish.", "The magnetic order is undecided, since the lowest states are too close to rank with confidence.", "Spin–orbit coupling takes the ground state's density of states at the Fermi level from 0.25 to 0.48 per eV per atom."]}, "run_times": {"this_property": ["r²SCAN+rVV10 single point with band energies, 5 runs (14 atoms, 256 k-points, spin-polarised): from 92 s (bands at 40 k-points) to 5.8 min (bands at 320 k-points) on 16 vCPUs (Intel Xeon), summing to 16 min.", "BoltzTraP2, band interpolation and Boltzmann transport, 3 runs (14 atoms, 17 bands): from 4 s (40 irreducible k-points) to 6 s (258 irreducible k-points) on 4 vCPUs, summing to 14 s.", "Together these used 4.4 vCPU-hours."]}}